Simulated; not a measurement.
{"formula": "ScCr2HfS6", "space_group": "R3", "property": "band gap", "method": {"name": "HSE06, without phonons or spin–orbit coupling", "program": "The DFT code, with its own PAW data", "known_error": "In our tests on 44 magnetic insulators of 3d metals, HSE06 missed the measured gap, mostly an edge of absorption, by 0.7 eV on average, and was usually too wide."}, "notes": ["HSE06 can open a false gap in a magnetic chalcogenide, pnictide or intermetallic compound of V, Cr, Fe, Co or Ni that is really a metal, or make a real gap far too wide: in one of our tests three times the measured one.", "The remaining notes are on the crystal's structure and ground state.", "Without a U, r²SCAN can turn an insulating sulfide or selenide with moments into a metal, as r²SCAN did GaV₄S₈ in our tests, though most such metals had no gap in HSE06 either.", "r²SCAN can give a metal moments that are too large, or that the real one lacks, and can choose the wrong order."], "caution": "The crystal's structure or ground state is in some doubt; see the notes after the results.", "values": {"band_gap_eV": 0.32, "gap_type": null, "least_direct_gap_eV": null}, "structure": {"cell": {"a": 6.257, "c": 17.271}, "sites": [["Sc", "3a", 0, 0, 0], ["Cr", "3a", 0, 0, 0.187], ["Cr", "3a", 0, 0, 0.6882], ["Hf", "3a", 0, 0, 0.5018], ["S", "9b", 0.0246, 0.3475, 0.7636], ["S", "9b", 0.0309, 0.6858, 0.2628]], "relaxed_in": "r²SCAN", "starting_structure": "a calculated one from the Alexandria database"}, "ground_state": {"method": "r²SCAN", "program": "dft", "energy_above_hull_meV_per_atom": 67, "band_gap_eV": 0.0, "band_gap_with_spin_orbit_eV": 0.0, "magnetic_order": "ferromagnetic"}, "notes_on_the_results": {"notes": ["By itself the majority spin has a gap of 0.32 eV, and the minority spin one of 2.56.", "The band edges were sought over the whole zone, but the least direct gap wasn't.", "HSE06's state is the lowest that the DFT code found in a search among other orbitals, spin states and valences, in the ground state's cell and magnetic order.", "It lies 15 meV per atom below the state that HSE06 reaches without a search, which has no gap.", "Its electrons have less symmetry than the structure, which wasn't relaxed in that state.", "A distortion would probably widen the gap.", "The search can miss a lower state, and doesn't try orders of the charges or orbitals that need a larger cell.", "The gap is from a k-mesh of 98 points, and changes by under 1% on one of 300.", "The remaining notes are on the crystal's structure and ground state.", "The Cr ions lie on a symmetry axis and, by a rough count from the net moment, may have their d level partly filled, and no run started from a Jahn–Teller distortion that alternates from ion to ion. So r²SCAN could have missed a gap that needs such a distortion, or an order of the orbitals or charges."]}, "run_times": {"this_property": ["HSE06 single point (10 atoms, 98 k-points, spin-polarised): 89 s on 16 vCPUs (Intel Xeon).", "HSE06 search for a lower state of the electrons (10 atoms, 98 k-points, spin-polarised): 24 min on 16 vCPUs (Intel Xeon).", "HSE06 single point with a search for the band edges (10 atoms, 98 k-points, spin-polarised): 4.0 min on 16 vCPUs (Intel Xeon).", "HSE06 single point with a search for the band edges, on a denser k-mesh (10 atoms, 300 k-points, spin-polarised): 13 min on 16 vCPUs (Intel Xeon).", "Together these used 11 vCPU-hours."]}}